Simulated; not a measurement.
{"film": "amorphous In–Zn oxide (In:Zn = 1:2)", "defect": "an oxygen vacancy", "method": "Plane-wave PAW DFT in VASP 6.6.1, with the potentials In_d, Ga_d_GW, Zn, O and H, at 450 eV, in a periodic amorphous cell of about 72 metal atoms, made self-consistent at the one k-point (¼, ¼, ¼). Each run begins with a rough one in PBEsol, which in a charged cell gives a BRMIX warning, as it starts from neutral atoms. Every run is a single point at a structure that r²SCAN relaxed in our DFT code, in a cell that a learned potential had quenched. A defect's structure is a minimum from a search about one site. It needn't be the lowest there, nor its charge the stable one. The cell has one defect for about 100 O, and a uniform background cancels any charge. Its O are matched to the perfect film's by the least movement, which also names any vacant site, and a distance from the defect is from the nearest of that site and its H. The O K edge is the absorption of X-rays by one O's 1s electron, in the dipole approximation, as the mean of three polarisations. The cell is made self-consistent, without spin, with a whole 1s electron or half of one taken from that O and from the cell, in the meta-GGA r²SCAN or LAK. With that density held, the empty levels are found at four special k-points. A line's energy is its level, plus the cost in total energy of the whole hole in the same functional, plus one constant for each method, which puts crystalline ZnO's highest peak at 537.6 eV, the median of seven published spectra, which span 1.1 eV. Lines are Gaussians, 1 eV wide at half height, and there are no vibrations or excitations of a second electron. Everything is for 528 to 548 eV. The edge is where the cross-section first reaches 0.25 Mb, the mean energy is weighted by it, and a peak is a maximum that stands out by 3% of the highest. An initial-state shift is the depth of r²SCAN's 1s level with no hole, less the mean in the perfect cell. For that, the levels of the half of the atoms that lie furthest from the defect are aligned with the perfect cell's. The O is the hydroxyl's, or at a vacancy the one within 4 Å whose level the vacancy changes most, up or down. It's compared with the O at the same site of the perfect film. A film's spectrum would be the mean over all its O. In, Ga and Zn count as bonded to O within 2.65, 2.35 and 2.5 Å, and to H within 2.45, 2.2 and 2.25, and H to O within 1.3.", "film's_making": "The film is modelled by 7 cubic, periodic and stoichiometric cells of 156 atoms, with no surface and no hydrogen of their own. A learned potential cooled each from a melt, at 10 K/ps from 1,900 to 700 K, at no pressure. 1 more of this film's cells was dropped for beginning to crystallise. r²SCAN relaxed the cells to zero pressure, though a cube keeps a shear stress of about 1 GPa, and aged them: it put a vacancy (neutral, and +2) or a proton at each O, or a hydride beside each metal atom, relaxed, undid that and relaxed again, and kept any form that was over 0.04 eV lower with no O–O or metal–metal bond. A wider search can still find lower ones. A sputtered or ALD film isn't made so, and its structure may differ.", "known_errors": "At three sites in r²SCAN with a whole hole, a 3×3×3 mesh in place of the four k-points changed the cross-section by 1% on average, and moved the edge and peaks by at most 0.1 eV, though a faint peak can come or go. No larger cell was tried, and no second code has repeated a spectrum.", "lab_check": "Six measured peaks of crystalline β-Ga₂O₃, In₂O₃ and Mg(OH)₂ were compared with our nearest ones. On the scale that we had fixed beforehand, from the highest peaks of ZnO and MgO, r²SCAN's with a whole hole were 1.0 eV off on average, or 30% of the peaks' spacing, which misses our bar of 15%. That matched different peaks of MgO, so after seeing the spectra we set the scale here on ZnO alone. On it the miss is 0.5 eV (15%) with a whole hole in either functional, which is no fresh test. Half a hole does as well on the oxides, but gives no separate first peak in the hydroxide. The heights weren't checked, and we found no measured spectrum of a film like these or of a defect.", "series": "O K edges: oxygen vacancies in amorphous In–Zn oxide (In:Zn = 1:2)", "cell": {"name": "cell 6, site 130", "atoms_with_no_defect": "In24 Zn48 O84", "side_Å": 12.61, "film's_density_g/cm³": 6.17}, "charge": "0", "metals_about_the_vacant_site_in_the_perfect_film": "Zn3", "atoms_within_4_Å_of_the_defect_or_described_below,_by_their_numbers_in_this_cell,_xyz_in_Å": "the vacant site: 0.00 0.00 0.00; Zn 63: 0.99 1.12 0.34; Zn 49: -0.35 -0.54 1.52; Zn 33: 0.62 -1.45 -0.61; O 148: -1.45 1.53 -1.58; O 94: -0.06 -2.53 1.00; Zn 36: -1.39 -0.10 -2.51; O 112: 1.80 1.88 -1.32; O 120: -0.14 -1.66 -2.61; O 122: -2.21 -0.88 2.04; O 127: 0.21 2.62 1.81; Zn 68: 0.05 2.60 -1.91; O 79: -2.56 -1.36 -1.54; O 121: 0.62 -0.22 3.22; O 91: 2.82 1.64 1.18; O 146: 2.18 -2.35 -1.33; In 22: -3.54 -1.06 0.28; Zn 26: 1.61 -2.82 2.09; Zn 41: 2.76 0.47 2.79", "about_this_form": ["In r²SCAN this form's highest filled level lies 0.3 to 0.7 eV under the conduction edge. "], "O": "atom 127", "is": "the most changed O within 4 Å", "neighbours_(and_how_many_O_each_metal_has)": "Zn at 1.98 Å (4 O), In at 2.18 Å (5 O), In at 2.23 Å (6 O), Zn at 2.24 Å (3 O)", "from_the_defect_Å": 3.2, "in_the_perfect_film": "Zn at 1.98 Å (4 O), Zn at 2.03 Å (4 O), In at 2.20 Å (5 O), In at 2.24 Å (6 O)", "moved_from_there_Å": 0.08, "initial-state_shift_in_r²SCAN_eV": 0.1, "of_which_the_change_from_the_perfect_film_eV": -0.19, "absorption_in_the_perfect_film": {"cross-section_in_Mb_at_every_0.5_eV_from_528_eV": {"r²SCAN, whole hole": "0.00 0.00 0.00 0.00 0.00 0.01 0.04 0.14 0.32 0.59 0.92 1.15 1.11 0.95 0.84 0.78 0.75 0.71 0.72 0.73 0.65 0.56 0.54 0.55 0.51 0.46 0.48 0.49 0.43 0.37 0.33 0.32 0.33 0.31 0.29 0.30 0.34 0.39 0.38 0.35 0.32", "r²SCAN, half a hole": "0.00 0.00 0.00 0.00 0.01 0.04 0.10 0.20 0.34 0.55 0.87 1.14 1.15 1.03 0.95 0.90 0.89 0.91 0.97 0.92 0.79 0.71 0.72 0.70 0.64 0.64 0.66 0.59 0.51 0.46 0.43 0.41 0.38 0.34 0.33 0.36 0.42 0.43 0.40 0.36 0.36", "LAK, whole hole": "0.00 0.00 0.00 0.00 0.00 0.01 0.05 0.17 0.38 0.67 0.95 1.11 1.05 0.92 0.83 0.77 0.72 0.67 0.66 0.67 0.61 0.55 0.52 0.54 0.50 0.45 0.46 0.47 0.42 0.37 0.33 0.32 0.33 0.31 0.29 0.30 0.34 0.38 0.36 0.33 0.31"}, "peaks_in_eV_(and_Mb)": {"r²SCAN, whole hole": "533.6 (1.17), 546.6 (0.39)", "r²SCAN, half a hole": "533.7 (1.18), 537.1 (0.98), 540.9 (0.67), 546.3 (0.43)", "LAK, whole hole": "533.6 (1.11), 546.5 (0.38)"}, "edge_eV": {"r²SCAN, whole hole": 531.83, "r²SCAN, half a hole": 531.69, "LAK, whole hole": 531.72}, "mean_energy_eV": {"r²SCAN, whole hole": 538.24, "r²SCAN, half a hole": 538.39, "LAK, whole hole": 538.17}}, "absorption_with_the_defect": {"cross-section_in_Mb_at_every_0.5_eV_from_528_eV": {"r²SCAN, whole hole": "0.00 0.00 0.00 0.00 0.01 0.06 0.15 0.25 0.46 0.87 1.15 1.11 0.94 0.78 0.70 0.69 0.67 0.66 0.67 0.63 0.57 0.55 0.56 0.56 0.53 0.46 0.43 0.40 0.36 0.34 0.34 0.34 0.32 0.31 0.32 0.36 0.43 0.43 0.39 0.37 0.34", "r²SCAN, half a hole": "0.00 0.00 0.00 0.02 0.05 0.12 0.18 0.30 0.56 0.90 1.12 1.15 1.02 0.93 0.87 0.85 0.85 0.84 0.81 0.74 0.72 0.71 0.72 0.72 0.67 0.61 0.54 0.47 0.44 0.44 0.42 0.39 0.36 0.35 0.38 0.45 0.47 0.45 0.42 0.39 0.39", "LAK, whole hole": "0.00 0.00 0.00 0.00 0.02 0.07 0.16 0.28 0.53 0.94 1.14 1.07 0.89 0.74 0.68 0.67 0.63 0.61 0.62 0.59 0.54 0.53 0.54 0.54 0.51 0.44 0.42 0.39 0.36 0.34 0.34 0.34 0.32 0.31 0.32 0.37 0.42 0.41 0.37 0.35 0.33"}, "peaks_in_eV_(and_Mb)": {"r²SCAN, whole hole": "533.1 (1.17), 546.2 (0.44)", "r²SCAN, half a hole": "533.3 (1.17), 545.9 (0.47)", "LAK, whole hole": "533.0 (1.14), 546.1 (0.43)"}, "edge_eV": {"r²SCAN, whole hole": 531.5, "r²SCAN, half a hole": 531.35, "LAK, whole hole": 531.41}, "mean_energy_eV": {"r²SCAN, whole hole": 538.15, "r²SCAN, half a hole": 538.18, "LAK, whole hole": 538.1}}, "change_from_the_perfect_film_eV": {"edge": {"r²SCAN, whole hole": -0.33, "r²SCAN, half a hole": -0.34, "LAK, whole hole": -0.31}, "mean energy": {"r²SCAN, whole hole": -0.08, "r²SCAN, half a hole": -0.2, "LAK, whole hole": -0.08}}, "run_times": ["r²SCAN ground state, with core levels and field gradients, in VASP, 2 runs (155 to 156 atoms): 397 to 458 s each on 16 vCPUs (AMD EPYC).", "r²SCAN single point with a core hole, and its absorption at that density, in VASP, 2 runs (155 to 156 atoms): 1,575 to 1,867 s each on 16 vCPUs (AMD EPYC).", "r²SCAN single point with half a core hole, and its absorption at that density, in VASP, 2 runs (155 to 156 atoms): 1,732 to 1,879 s each on 16 vCPUs (AMD EPYC).", "LAK single point with a core hole, and its absorption at that density, in VASP, 2 runs (155 to 156 atoms): 1,637 to 1,700 s each on 16 vCPUs (AMD EPYC, Intel Xeon).", "LAK ground state, with core levels and field gradients, in VASP, 2 runs (155 to 156 atoms): 445 to 748 s each on 16 vCPUs (AMD EPYC, Intel Xeon)."]}